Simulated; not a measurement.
{"formula": "CePt5Sb", "space_group": "P-1", "property": "a calculation that gave no result", "of": {"calculation": "small strains"}, "method": {"name": "small strains, for the crystal as relaxed in r²SCAN", "program": "The DFT code for the ground state"}, "notes": ["The remaining notes are on the crystal's structure and ground state.", "r²SCAN leaves the 4f electron of trivalent Ce at the Fermi level, which can make an insulator a metal. A partly filled 4f shell has several states in r²SCAN, and a calculation can end in one that is up to 0.1 eV per atom above the lowest.", "r²SCAN can give a metal moments that are too large, or that the real one lacks, and can choose the wrong order."], "caution": "The crystal's structure or ground state is in some doubt; see the notes after the results.", "structure": {"cell": {"a": 5.363, "b": 5.371, "c": 10.805, "alpha": 103.39, "beta": 90.86, "gamma": 119.68}, "sites": [["Ce", "1a", 0, 0, 0], ["Ce", "1f", 0.5, 0, 0.5], ["Pt", "2i", 0.0184, 0.1391, 0.721], ["Pt", "2i", 0.125, 0.6949, 0.7238], ["Pt", "2i", 0.1588, 0.3309, 0.498], ["Pt", "2i", 0.33, 0.6175, 0.9404], ["Pt", "2i", 0.4256, 0.4116, 0.2834], ["Sb", "2i", 0.3955, 0.7947, 0.1833]], "relaxed_in": "r²SCAN", "starting_structure": "a measured one from the Crystallography Open Database"}, "ground_state": {"method": "r²SCAN", "program": "dft", "energy_above_hull_meV_per_atom": 0, "magnetic_order": "antiferromagnetic", "kind_of_order_is_decided_in_this_method": false}, "notes_on_the_results": {"notes": ["A strained cell's electrons did not reach self-consistency.", "The remaining notes are on the crystal's structure and ground state.", "The crystal's relaxation began in space group R-3 with 14 atoms in the primitive cell, and didn't keep that symmetry.", "The magnetic order is undecided, since the lowest states are too close to rank with confidence."]}, "run_times": {"this_calculation": ["r²SCAN relaxation in a fixed cell for the elastic constants, with its SCF unconverged, 8 runs (28 atoms, 225 k-points, spin-polarised): 24 to 64 min each on 16 vCPUs (AMD EPYC), summing to 5.1 h.", "r²SCAN relaxation in a fixed cell for the elastic constants (28 atoms, 225 k-points, spin-polarised, 5 steps): 76 min on 16 vCPUs (AMD EPYC).", "Together these used 101 vCPU-hours."]}}